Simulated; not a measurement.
{"formula": "Cs2AgI", "space_group": "Cmcm", "property": "optical response and colour of a metal", "method": {"name": "r²SCAN+rVV10", "program": "dft", "known_error": "In our tests on 21 metals, its reflectance near 633 nm missed the measured one by 4 percentage points in the median, but by 19 to 28 in copper, TiN and AuAl₂, and in an earlier test by 38 in VN."}, "notes": ["The spectrum is that of independent particles, without local fields or spin–orbit coupling. The free electrons' damping isn't calculated, but taken as 0.1 eV. The transitions between bands are smeared by 0.1 eV, and their lifetimes, which would smooth peaks and dips, are left out.", "A reflectance is a flat surface's at normal incidence, and the colour is that of its mirror reflection in daylight. They and ε are means over polarisations. The film is free-standing and has that mean ε, and the sunlight is AM1.5G. The sphere is far smaller than the wavelength, and a value for a range is a mean over photon energy.", "r²SCAN+rVV10 puts the filled d bands of Ag too high, so any transitions from them begin too low, in a true metal by some tenths of an eV.", "The remaining notes are on the crystal's structure and ground state.", "r²SCAN+rVV10 puts Cu's and Ag's filled d levels too high, so such a compound's gap is typically 0.6 to 1.1 eV too narrow, and can close."], "caution": "Some of these results are doubtful; see the notes after them.", "values": {"unscreened_plasma_energy_of_free_electrons_eV": null, "polarisation_of_plasmon_and_onset": "none, as they are those of the mean ε", "lowest_plasmon_eV": null, "interband_onset_eV": 0.58, "reflectance_percent": {"450 nm": 17, "550 nm": 24, "633 nm": 29, "650 nm": 29}, "permittivity_at_633_nm": {"ε1": 2.1, "ε2": 2.9}, "interband_ε2": {"0.5 eV": 0.26, "0.75 eV": 6.1, "1 eV": 5.4, "1.25 eV": 4.4, "1.5 eV": 5.7, "2 eV": 2.8, "3 eV": 2.8, "5 eV": 1.5}, "colour_CIELAB": {"L*": 56, "a*": 4, "b*": 13, "C*": 13}, "sunlight_absorbed_by_an_opaque_piece_percent": 76, "daylight_through_a_10_nm_film_percent": 77, "width_of_hyperbolic_range_eV": 0.04, "absorption_of_a_small_sphere_in_water_um2_per_um3": {"400 to 700 nm": 19, "700 to 1350 nm": 6.6}, "mean_interband_ε2_from_800_to_2500_nm": 4.6}, "structure": {"cell": {"a": 5.436, "b": 28.615, "c": 5.156}, "sites": [["Cs", "4c", 0, 0.0604, 0.25], ["Cs", "4c", 0, 0.3247, 0.25], ["Ag", "4c", 0, 0.4774, 0.25], ["I", "4c", 0, 0.1913, 0.25]], "relaxed_in": "r²SCAN+rVV10", "starting_structure": "a calculated one from the Alexandria database"}, "ground_state": {"method": "r²SCAN+rVV10", "program": "dft", "energy_above_hull_meV_per_atom": 91, "magnetic_order": "none"}, "notes_on_the_results": {"notes": ["In this method it is a semimetal, whose few free carriers depend on how the Fermi level is smeared. Their plasma energy comes out about 0.5 eV (0.6 along a, 0.1 along b and 0.5 along c), which is too rough to count as a value, and the plasmon gets none either.", "Up to 8 eV, the mean ε₂ of the transitions between bands has local peaks of 6.1 at 0.9 eV, 5.7 at 1.5 eV, 3.3 at 2.8 eV and 2.6 at 6.6 eV. It first reaches 1 at 0.58 eV.", "At 633 nm, by axis, ε is 3.5 + 0.84i along a, 5.9 + 4.5i along b and −3.0 + 3.4i along c. Depending on the polarisation, it reflects 10% along a, 24% along b and 52% along c, a contrast of 42 points.", "Between 0.5 and 5 eV, a small sphere of it in water absorbs with its most prominent peak at 2.05 eV, where its cross-section for each volume is 28 μm² per μm³ and ε is −2.3 + 2.6i for the polarisation that absorbs most. The sphere's plasmon needs ε₁ near −3.5 and a small ε₂.", "From 1.54 eV to 2.46 eV, ε₁ is negative for one polarisation and positive for another, and that is the widest of several such stretches. But to count as hyperbolic it has to be larger in size than ε₂ in both, and no such range is 0.05 eV wide. Within that stretch it comes nearest at 2.00 eV, where ε is 3.7 + 0.85i along a, 5.4 + 4.6i along b and −2.7 + 3.0i along c."]}, "run_times": {"this_property": ["r²SCAN+rVV10 single point with independent-particle optics (8 atoms, 144 k-points, 72-point k-mesh for the optics, 157 bands, k·p interpolation between the k-points): 98 s on 4 vCPUs (Intel Xeon)."]}}